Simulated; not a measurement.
{"formula": "Al4CON2", "space_group": "I-42m", "property": "large polarons", "method": {"name": "r²SCAN, by Fröhlich's model and Feynman's solution of it, from the band masses, the Born charges and the vibrations at Γ", "program": "dft", "known_error": "In our tests on six simple semiconductors and halides, the electrons' coupling lay within 20% of the value that follows from measurements in five (listed by Devreese, arXiv:cond-mat/0004497) and was half of it in CuCl (whose measured phonon we took from memory), and holes, edges of d or f bands and compounds of Pb, Bi or Po weren't tested."}, "notes": ["Masses are in electron masses, at the polar phonons' energy from each band edge, and α is the Fröhlich coupling. The model leaves out short-range forces, which can trap a carrier whatever its α.", "Here k is in the reciprocal vectors of the cell that is given.", "The remaining notes are on the crystal's structure and ground state.", "The gap in r²SCAN is typically 20 to 30% too narrow, by our tests."], "structure": {"cell": {"a": 4.391, "c": 8.96}, "sites": [["Al", "8i", 0.2441, 0.2441, 0.1277], ["C", "2a", 0, 0, 0], ["O", "2b", 0, 0, 0.5], ["N", "4d", 0, 0.5, 0.25]], "relaxed_in": "r²SCAN", "starting_structure": "a calculated one from the Alexandria database"}, "values": {"electron_frohlich_coupling": 0.811, "electron_polaron_binding_meV": 82, "electron_polaron_mass_m_e": 0.48, "hole_frohlich_coupling": 1.38, "hole_polaron_binding_meV": 141, "hole_polaron_mass_m_e": 1.4, "mean_longitudinal_polar_phonon_meV": 100}, "ground_state": {"method": "r²SCAN", "program": "dft", "energy_above_hull_meV_per_atom": 72, "magnetic_order": "none"}, "notes_on_the_results": {"notes": ["ε∞ is 4.62 and ε₀ is 9.18, and 1/ε∞ − 1/ε₀, as a mean over directions, is 0.107. The longitudinal polar modes that screen most lie between 63 and 116 meV.", "Electrons, at the zone-boundary point k = (0, 0, 1): the conductivity mass is 0.41, and α uses ⟨√m⟩² = 0.41. Summed over the polar modes, α is 0.81, and with a mean phonon of 100 meV the length √(ħ/2mω) is 9.6 Å. The polaron is bound by 82.2 meV, and its mass is 0.48.", "Holes, at the zone-boundary point k = (0.5, 0.5, 0): the conductivity mass is 1.0, and α uses ⟨√m⟩² = 1.2. Summed over the polar modes, α is 1.38, and with a mean phonon of 100 meV the length √(ħ/2mω) is 5.6 Å. That is only a few atomic spacings, so the model's values are rough. The polaron is bound by 141 meV, and its mass is 1.4. With the band's anisotropy, the coupling is taken to add to the polaron's mass as α = 1.68 would in a round band. By direction and band, the masses run from about 0.61 to 3.8 or more, so one mass stands for them only roughly."]}, "run_times": {"this_property": ["r²SCAN DFPT Γ-point phonons, permittivity and Born charges with their ground state (8 atoms, 128 k-points, further k-points of its own for the field's response): 17 s on 4 vCPUs (AMD EPYC).", "r²SCAN single point with band energies, 2 runs (8 atoms, 128 k-points): 11 s (bands at 49 k-points) and 11 s (bands at 42 k-points) on 4 vCPUs (AMD EPYC).", "Together these used 2.6 vCPU-minutes."]}}